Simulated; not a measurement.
{"property": "cleavage", "host": "Ti2N", "host_structure": "anti-rutile-type", "plane": "(1 0 1)", "series": ["The cleavage of anti-rutile-type Ti2N", "The cleavage of anti-rutile-type crystals on (1 0 1)"], "definition": "The work of separation is the energy to part the crystal at a cut, per unit area, and so is the sum of the two new faces' energies. The rigid one moves the two sides apart with no atom relaxed, and the traction is its slope with the opening. The cut is the one with the lowest relaxed work that was found in the plane's own cell, and the lowest work also counts any wider cell that was searched. Griffith's toughness is the stress intensity at which a sharp mode-I crack on this plane releases the lowest work, by anisotropic elasticity in plane strain. It is given as a range over the directions of the crack's front. It leaves out lattice trapping and plastic flow, so a ductile metal's real toughness is far higher. The z axis is the plane's normal, so a slab's upper face is (1 0 1).", "method": "r²SCAN in VASP 6.6.1 (a patched build), on 36 atoms that are 15.5 Å thick, in a cell of 4.93 × 5.79 Å, with about 12.5 Å of vacuum once they're apart. The learned potential PET-MAD ranked 21 cuts of the plane's own cell, and searched the lowest for other forms, in 184 relaxations from shakes and bursts of heat. No wider cell was searched. r²SCAN then relaxed the starts that are listed, and every value and structure here is DFT's. No atom was added or removed, and a reconstruction of a longer period would be missed. Forms in which N or O pairs as in a molecule were left out, where there was any other. Proposed forms in which a layer peels off were left out, since in a metastable crystal they begin another phase. So were clean faces on which the search's heat or hard shakes had put an atom on another element's site, or sunk one metal below another, which takes diffusion. The slab's middle, with 8 of its atoms, was held as in the crystal. The rest was relaxed on 16 k-points, and the energy is on 48 k-points, with Methfessel–Paxton smearing of 0.2 eV and, where its faces differ, a dipole correction. A relaxation had that only if the slab has a gap and its two vacuum levels differ by over 1 eV. The closed cell has the same points in the plane, and its cut was opened by lengthening its third vector, with fewer points along that as it opens, which can move the curve's tail by up to 3% of the work. All values are from plane waves to 600 eV and the PAW datasets Ti_sv_GW and N_GW_new. Stresses were corrected for the basis's Pulay stress. Moments, parallel on each face, were tried on any d elements among the atoms that lose bonds, and then also on any C or N that loses about three or more. A magnetic state is given if it's over 4 meV lower, so where moments are just setting in, a traction can be too high by a few per cent of the peak. PBEsol, RPBE and r²SCAN+rVV10 repeated the key energies, and the traction at r²SCAN's peak, as single points on its structures, strained to their own lattices, but for r²SCAN+rVV10, which is on r²SCAN's. The other functionals had the starting moments of r²SCAN's magnetic states, and tried no others. Bader's charges are from critic2. Neighbours are listed out to 2.53 Å, or to 1.22 times the nearest one's distance if that is more, and gaps are those on the k-mesh. There is no spin–orbit coupling, zero-point motion or temperature.", "known_errors": "The main method missed its check against published measurements, most of them taken from abstracts or at second hand: Griffith's toughness was off by 64% (1.3 MPa√m) at the median of 12 measured planes of metallic crystals, and too low in 9, as plastic flow adds to the real one, and the order was right in 60% of the pairs whose measurements differ by over 30%. The plane of lowest toughness was one that is seen to cleave most readily in 36 of 47 crystals. In a sample of planes, a finer k-mesh or a thicker slab moved the work by under 1%, but by 3% where a face reconstructs deeply. Single points in a second code, our DFT code, on the same structures gave most works within 2%, and all within about 4%. With dispersion a slab still attracts its images: twice the vacuum raised such functionals' works by up to 0.013 J/m², which is 3% of a layered crystal's. A harder search of the wider cells was then added wherever a wider form competes, except in metallic elements, but such a plane may have a still lower one. The traction is that of the cut of the lowest rigid work, and on the learned potential another cut's peak is over 10% lower in 4% of planes.", "doubts": ["Some of these results are doubtful; see the notes after them."], "rigid_work_of_separation_J_per_m2": {"r2SCAN": 5.45, "PBEsol": 6.06, "RPBE": 4.85, "r2SCAN+rVV10": 5.97}, "relaxed_work_of_separation_J_per_m2": {"r2SCAN": 5.1, "PBEsol": 5.59, "RPBE": 4.44, "r2SCAN+rVV10": 5.61}, "agreement_on_the_lowest_work": "The methods span 1.17 J/m², or 23% of their mean size.", "peak_traction_GPa": {"r2SCAN": 38.4, "PBEsol": 39.4, "RPBE": 33.2, "r2SCAN+rVV10": 39.8}, "agreement_on_the_traction": "The methods span 6.6 GPa, or 18% of their mean size.", "opening_at_the_peak_r2SCAN_ang": 0.53, "Griffith_toughness_r2SCAN_MPa_sqrt_m": [1.37, 1.38], "stiffness_along_the_normal_r2SCAN_GPa": 433, "cut": {"bonds_broken_in_the_cell": "4 Ti–N of 2.07 Å", "outermost_atoms": "2 Ti on both faces", "gap_between_its_atomic_planes_ang": 1.05, "bonds_broken_per_nm2": 14.0, "rigid_work_per_broken_bond_r2SCAN_eV": 2.43}, "perfect_crystal_r2SCAN": {"space_group": "P4_2/mnm (136)", "conventional_cell_to_which_the_indices_refer": {"a_ang": 4.935, "c_ang": 3.022}, "atoms": [{"element": "Ti", "neighbours_ang": "3 N at 2.072", "bader_charge_e": 1.01}, {"element": "N", "neighbours_ang": "6 Ti at 2.072", "bader_charge_e": -2.02}]}, "rigid_opening_r2SCAN": {"columns": ["opening_ang", "energy_J_per_m2", "traction_GPa", "largest_moment_muB"], "rows": ["0 | 0.0 | 0.05 | –", "0.15 | 0.186 | 22.3 | –", "0.3 | 0.616 | 33.6 | –", "0.45 | 1.161 | 37.9 | –", "0.53 | 1.467 | 38.4 | –", "0.6 | 1.736 | 38.1 | –", "0.8 | 2.468 | 34.7 | –", "1.05 | 3.257 | 28.1 | –", "1.4 | 4.067 | 17.6 | 0.35", "1.9 | 4.609 | 7.33 | 0.79", "2.6 | 5.008 | 4.2 | 0.87", "3.6 | 5.293 | 1.69 | 0.92", "apart | 5.449 | – | 0.95"]}, "starts_on_the_coarser_mesh_r2SCAN": [{"start": "the rigid cut", "work_J_per_m2": 5.48}, {"start": "the rigid cut", "cut": {"bonds_broken_in_the_cell": "6 Ti–N of 2.07 Å", "outermost_atoms": "2 Ti on the upper face and 2 N on the lower", "gap_between_its_atomic_planes_ang": 0.77}, "work_J_per_m2": 6.12}, {"start": "the rigid cut", "cut": {"bonds_broken_in_the_cell": "5 Ti–N of 2.07 Å", "outermost_atoms": "1 Ti on both faces", "shape": "it shares one atomic plane's atoms between the sides"}, "work_J_per_m2": 6.23}, {"start": "a trial of moments", "work_J_per_m2": 5.1, "ended": "as the one given"}, {"start": "a shake of the best", "work_J_per_m2": 5.1}], "relaxed_slab_r2SCAN": {"work_function_eV": 3.46, "moment_muB_per_cell": 6.04, "outermost_atoms_of_either_face": [{"element": "Ti", "depth_ang": 0.0, "moved_outwards_ang": -0.2, "moved_sideways_ang": 0.12, "neighbours_ang": "1 N at 2.009, 1 N at 2.073", "bader_charge_e": 0.69, "moment_muB": 0.8}, {"element": "N", "depth_ang": 0.53, "moved_outwards_ang": 0.04, "moved_sideways_ang": 0.08, "neighbours_ang": "1 Ti at 2.009, 1 Ti at 2.034, 1 Ti at 2.073, 1 Ti at 2.086, 1 Ti at 2.153", "bader_charge_e": -1.87, "moment_muB": -0.06}, {"element": "Ti", "depth_ang": 1.31, "moved_outwards_ang": 0.03, "moved_sideways_ang": 0.06, "neighbours_ang": "1 N at 2.034, 1 N at 2.065, 1 N at 2.086", "bader_charge_e": 1.12, "moment_muB": 0.15}, {"element": "Ti", "depth_ang": 2.4, "moved_outwards_ang": -0.02, "moved_sideways_ang": 0.05, "neighbours_ang": "1 N at 2.060, 1 N at 2.098, 1 N at 2.153", "bader_charge_e": 1.06, "moment_muB": -0.03}], "structure": {"cell_ang": [[4.935, 0.0, 0.0], [0.0, 5.787, 0.0], [0.0, 0.0, 26.9]], "atoms_ang": ["Ti -3.453 3.078 6.449", "Ti -3.949 0.185 6.449", "N -0.056 -1.528 6.975", "N -2.411 1.365 6.975", "Ti -1.523 -0.354 7.754", "Ti -0.944 2.539 7.754", "Ti -3.464 1.426 8.852", "Ti -3.938 -1.467 8.852", "N -0.018 -3.146 9.596", "N -2.450 -0.253 9.596", "Ti -1.481 -1.915 10.354", "Ti -0.986 0.978 10.354", "Ti -3.463 -0.187 11.409", "Ti -3.939 -3.080 11.409", "N 0.000 -4.736 12.170", "N -2.467 -1.842 12.170", "Ti -1.465 -3.486 12.935", "Ti -1.002 -0.593 12.935", "Ti -3.469 -1.777 13.982", "Ti -3.933 -4.670 13.982", "N 0.000 -6.314 14.747", "N -2.467 -3.421 14.747", "Ti -1.471 -5.077 15.509", "Ti -0.996 -2.183 15.509", "Ti -3.453 -3.348 16.563", "Ti -3.949 -6.242 16.563", "N 0.018 -7.904 17.321", "N -2.485 -5.011 17.321", "Ti -1.471 -6.689 18.065", "Ti -0.997 -3.796 18.065", "Ti -3.412 -4.909 19.164", "Ti -3.990 -7.802 19.164", "N 0.056 -9.522 19.942", "N -2.524 -6.628 19.942", "Ti -1.481 -8.341 20.469", "Ti -0.986 -5.448 20.469"]}}, "notes_on_the_results": {"doubts": ["r²SCAN gave the host's atoms at the faces moments of up to 0.95 μB, though the crystal isn't a magnet. It tends to overstate metals' magnetism."]}, "run_times": ["r²SCAN relaxation of the crystal, in VASP (6 atoms): 435 s on 32 vCPUs (AMD EPYC).", "a search of cuts and their faces on the learned potential PET-MAD (36 atoms): 629 s on 16 vCPUs (Intel Xeon).", "r²SCAN relaxation of a slab, in VASP, 4 runs (36 atoms): 2,268 to 4,482 s each on 32 vCPUs (AMD EPYC).", "r²SCAN relaxation of a slab, from a shake, in VASP (36 atoms): 6,163 s on 32 vCPUs (Intel Xeon).", "r²SCAN single point of a slab, in VASP, 5 runs (36 atoms): 522 to 4,374 s each on 32 vCPUs (AMD EPYC).", "r²SCAN single point of the closed cell, in VASP (36 atoms): 1,416 s on 32 vCPUs (AMD EPYC).", "r²SCAN single point of a partly opened cut, in VASP, 11 runs (36 atoms): 845 to 5,714 s each on 32 vCPUs (AMD EPYC, Intel Xeon).", "PBEsol relaxation of the crystal, in VASP (6 atoms): 79 s on 32 vCPUs (Intel Xeon).", "PBEsol single point of the closed cell, in VASP (36 atoms): 1,331 s on 32 vCPUs (Intel Xeon).", "PBEsol single point of a slab, in VASP, 3 runs (36 atoms): 1,783 to 2,539 s each on 32 vCPUs (AMD EPYC, Intel Xeon).", "PBEsol single point of a partly opened cut, in VASP (36 atoms): 918 s on 32 vCPUs (AMD EPYC).", "RPBE relaxation of the crystal, in VASP (6 atoms): 100 s on 32 vCPUs (AMD EPYC).", "RPBE single point of the closed cell, in VASP (36 atoms): 863 s on 32 vCPUs (AMD EPYC).", "RPBE single point of a slab, in VASP, 2 runs (36 atoms): 2,254 to 2,530 s each on 32 vCPUs (AMD EPYC, Intel Xeon).", "RPBE single point of a partly opened cut, in VASP (36 atoms): 1,125 s on 32 vCPUs (AMD EPYC).", "r²SCAN+rVV10 single point of the closed cell, in VASP (36 atoms): 1,362 s on 32 vCPUs (Intel Xeon).", "r²SCAN+rVV10 single point of a slab, in VASP, 2 runs (36 atoms): 3,287 to 3,520 s each on 32 vCPUs (AMD EPYC).", "r²SCAN+rVV10 single point of a partly opened cut, in VASP (36 atoms): 999 s on 32 vCPUs (AMD EPYC).", "r²SCAN phonons and stiffness of the unstrained crystal, in VASP (24 atoms): 3,327 s on 32 vCPUs (AMD EPYC)."]}